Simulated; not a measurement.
{"step": "NH2N* → NH2* + N*", "face": "β-Mo₂N(001)", "about": "Part of a network of reactions for the thermal atomic layer deposition of Mo2N on itself. The slab was cut from the crystal at rev-vdW-DF2's lattice (a = 4.244, c = 7.987 Å), and is 10.3 Å thick, with its lowest 67% of atoms held and Mo and N outermost. In rev-vdW-DF2 it had the lowest surface energy of 12 endings with the film's own formula, of 8 low-index faces that aren't polar, each in its smallest cell. In rev-vdW-DF2's tests of this slab with Cl, CO and an adatom, a finer k-mesh than the energies' moved an energy of adsorption by up to 0.03 eV (1.3%), a wider cell (where the site was the same) by 0.01 eV (0.4%), and more held layers by 0.01 eV (0.6%), where the percentages are of those energies' mean size. In rev-vdW-DF2 3.5% of the bulk crystal's phonon modes are imaginary, down to 125i cm⁻¹, so it may distort, though this slab didn't. By that functional's static energies this ending would take up more N wherever the film is stable, so a lone fragment here binds to a face that would probably be partly covered. Vibrations are taken on a rigid slab, so by the reduced mass the stretch of a bond to one of its N, other than H's, can be a quarter or more too low. The film is taken to be this form of the crystal, though it may grow in another, or be amorphous.", "method": "Plane-wave PAW DFT in our DFT code. rev-vdW-DF2 made the structures and vibrations, from starts that learned potentials proposed, and r²SCAN+rVV10, optB88-vdW and RPBE are single points on those structures. optB88-vdW is close kin to rev-vdW-DF2, so their agreement shows little, and RPBE has no dispersion, so it binds large fragments too weakly. A star marks what is adsorbed. Each fragment is alone in its cell on a clean face, where a film that grows is crowded and rough. Energies are electronic, with no zero-point energy unless they say so. The slab is Mo72N36, with its lowest 72 atoms held, in a cell of 1.08 nm² by 25 Å, with a dipole correction. Its k-mesh is 2×2 shifted for structures and 3×3 shifted for energies, which are extrapolated from a Gaussian smearing of 0.2 eV. Each energy had a search for lower electronic states. rev-vdW-DF2's also tested for a magnet, and the other methods have spin only where it found one. Wavenumbers are with the slab held still, so by the reduced mass the stretch of a bond to one of its atoms is too low, by up to about half where that atom is much the lighter. Reactants and products are each at their lowest found, and apart, from runs that aren't among those timed here. Atoms count as bonded within 1.22 times the sum of their covalent radii plus 0.1 Å, and hollows of different stacking aren't told apart.", "search": "The learned potential PET-MAD began 18 scans and 40 guesses with the bonds half made, and refined the lowest, which it also tried at 24 other places. Another learned potential climbed from 32 copies of the lowest tops. DFT tried 2 of the lowest paths, and a lower one may exist. Moves between sites and conformers are taken to be faster than the step. One calculator jumped between all these structures, which is the likely cause of any warning on its trajectory's energy.", "known_errors": ["Against 15 barriers of small molecules on Ru, Rh, Ir and NiAl, derived from measurements (three are those of functionals that match molecular beams, one of them RPBE), the mean absolute error was 0.41 eV (46% of the mean size) in rev-vdW-DF2, 0.50 (55%) in r²SCAN+rVV10, 0.35 (39%) in optB88-vdW and 0.16 (18%) in RPBE. On average rev-vdW-DF2 put the 7 from the gas 0.56 eV (77%) too low, the 5 splittings on the surface 0.29 eV (31%) too low and the 3 recombinations 0.28 eV (22%) too high. In rev-vdW-DF2, 29 differences between them of over 0.2 eV (0.87 on average) were 58% off, and 86% had the right sign. So rev-vdW-DF2 missed our pass mark (0.2 eV and 25%, with differences under 50% off and 85% right in sign). RPBE met it. Trends between faces are barely tested. No measured case had a halogen, a precursor or a large ligand, or was on Mo or a silicide.", "A random 162 steps were searched again on PET-MAD alone, about three times as hard and from another seed. In rev-vdW-DF2 its top was over 0.1 eV lower (about 14% of a typical barrier) in 24, and that much higher in 11. Only 10 of the lower ones were converged saddles that lead to the products, and those were at most 0.5 eV lower.", "As a test of the program alone, VASP made r²SCAN+rVV10 single points on the same structures for 1099 steps of smaller fragments without spin. Its barriers differed from our DFT code's by a mean 0.004 eV (0.6% of their mean size), and by at most 0.03."], "outcome": "The top is a saddle that was converged on DFT's forces, with a negative curvature along its mode. DFT relaxations from its two sides gave the structures before and after it. Those could stop at 0.05 eV/Å, so either may be a shelf and no true minimum.", "top_above_the_reactants_eV": {"rev-vdW-DF2": 0.22, "r²SCAN+rVV10": 0.27, "optB88-vdW": 0.21, "RPBE": 0.21, "range": "0.06 eV, 26% of their mean size (0.06 eV without RPBE)"}, "reaction_energy_eV": {"rev-vdW-DF2": -1.78, "r²SCAN+rVV10": -1.84, "optB88-vdW": -1.83, "RPBE": -1.75, "range": "0.09 eV, 5% of their mean size (0.06 eV without RPBE)", "signs": "agree"}, "rates": {"about": "By transition-state theory, at kT/h over the highest in free energy of the top and the two sides, with no tunnelling, diffusion or count of equivalent paths. Where two fragments meet, a constant is per site, and is to be multiplied by both coverages. The adsorbate's atoms vibrate harmonically on a rigid slab, with imaginary modes and those under 50 cm⁻¹ raised to that, which understates the entropy of what is loosely bound.", "°C": [200, 300, 400], "forward": {"rev-vdW-DF2_zero_point_change_to_the_top_eV": -0.08, "rev-vdW-DF2_prefactor_over_the_top_at_300_°C_per_s": "1.1e+13", "log10_rate_constant_per_s": {"rev-vdW-DF2": [11.4, 11.8, 12.0], "r²SCAN+rVV10": [10.9, 11.4, 11.7], "optB88-vdW": [11.6, 11.9, 12.2], "RPBE": [11.6, 11.9, 12.1], "range": [0.7, 0.5, 0.5], "range_without_RPBE": [0.7, 0.5, 0.5]}}, "backward": {"rev-vdW-DF2_zero_point_change_to_the_top_eV": -0.01, "rev-vdW-DF2_prefactor_over_the_top_at_300_°C_per_s": "6.8e+12", "log10_rate_constant_per_s": {"rev-vdW-DF2": [-8.4, -4.7, -2.0], "r²SCAN+rVV10": [-9.6, -5.6, -2.9], "optB88-vdW": [-8.7, -4.9, -2.3], "RPBE": [-7.9, -4.3, -1.7], "range": [1.7, 1.3, 1.2], "range_without_RPBE": [1.2, 0.9, 0.9]}}}, "in_rev-vdW-DF2": {"apart": {"NH2N*": "N to 3 Mo; N to 1 Mo", "NH2*": "N to 2 Mo", "N*": "N to 4 Mo"}, "along_the_path": {"before": {"eV_against_the_top_on_the_structures_mesh": -0.22, "parting_N1–N2_Å": 1.46, "bonded": "N to 3 Mo; N to 1 Mo"}, "top": {"eV_against_the_top_on_the_structures_mesh": 0.0, "parting_N1–N2_Å": 1.79, "bonded": "N to 4 Mo; N to 1 Mo"}, "after": {"eV_against_the_top_on_the_structures_mesh": -1.34, "parting_N1–N2_Å": 3.1, "bonded": "N to 5 Mo; N to 1 Mo"}}, "at_the_top": {"bonds_to_the_slab_Å": {"N1–Mo(s)": [2.15, 2.16, 2.16, 2.43], "N2–Mo(s)": [2.13]}, "own_bonds_Å": {"N1–N2": 1.79, "N2–H3": 1.02, "N2–H4": 1.02}, "bader_charge_e": -1.08, "bader_charges_e": {"N1": -0.97, "N2": -0.86, "H3": 0.37, "H4": 0.37}, "work_function_eV": {"clean": 4.15, "with_it": 3.76}, "d_band_centre_of_the_bonded_atoms_when_clean_eV": -0.3, "largest_move_of_a_slab_atom_Å": 0.2, "wavenumbers_cm-1": "482i 205 219 415 418 429 606 697 776 1472 3364 3491", "structure_Å": "N1 0.00 0.00 0.70; N2 1.00 0.99 1.81; H3 0.36 1.54 2.38; H4 1.56 0.35 2.38; Mo(s) -1.57 -1.56 -0.30; Mo(s) 1.37 1.36 -0.26; Mo(s) -1.50 1.24 -0.25; Mo(s) 1.22 -1.51 -0.24"}}, "run_times": ["a search for a fragment's poses with the learned potential PET-MAD (112 atoms): 239 s on 16 vCPUs (Intel Xeon).", "a search for a step's saddles with the learned potential PET-MAD (112 atoms): 782 s on 16 vCPUs (AMD EPYC).", "rev-vdW-DF2 search for a saddle and its ends in our DFT code, with the learned potential PET-MAD choosing the steps (112 atoms): 1,017 s on 16 vCPUs (AMD EPYC).", "rev-vdW-DF2 relaxation of a slab in our DFT code (108 atoms): 56 s on 16 vCPUs (AMD EPYC).", "rev-vdW-DF2 single point on a slab in our DFT code, with a search for lower electronic states, 3 runs (108 to 112 atoms): 35 to 473 s each on 16 vCPUs (AMD EPYC, Intel Xeon).", "r²SCAN+rVV10 single point on a slab in our DFT code, with a search for lower electronic states, 2 runs (108 to 112 atoms): 332 to 516 s each on 16 vCPUs (Intel Xeon).", "optB88-vdW single point on a slab in our DFT code, with a search for lower electronic states, 2 runs (108 to 112 atoms): 65 to 247 s each on 16 vCPUs (AMD EPYC, Intel Xeon).", "RPBE single point on a slab in our DFT code, with a search for lower electronic states, 2 runs (108 to 112 atoms): 63 to 180 s each on 16 vCPUs (AMD EPYC, Intel Xeon).", "searches for saddles and their ends with a learned potential, and not DFT (112 atoms): 15 s on one shared H100.", "rev-vdW-DF2 force constants of an adsorbate by finite differences in our DFT code (112 atoms): 494 s on 16 vCPUs (AMD EPYC)."]}